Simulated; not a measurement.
{"formula": "Sr2In3Ge2", "space_group": "C2/m", "property": "plasma frequency and Fermi velocity", "method": {"name": "r²SCAN", "program": "The DFT code and BoltzTraP2 26.3.1", "known_error": "In our tests on 28 metals, its plasma frequencies missed the measured ones by 13% in the median and were mostly too high, most of all in the magnets Fe and FeSn, at 1.7 and 2.6 times the measured."}, "notes": ["BoltzTraP2 interpolated the bands from 2341 irreducible k-points. The sums over the Fermi surface are at 300 K, without spin–orbit coupling. The plasma frequency is Drude's, unscreened. All electrons are taken to have one mean free path λ, which isn't calculated. Correlations that make electrons heavier are left out."], "structure": {"cell": {"a": 11.289, "b": 4.558, "c": 7.456, "beta": 100.38}, "sites": [["Sr", "4i", 0.376, 0, 0.6696], ["In", "2a", 0, 0, 0], ["In", "4i", 0.3138, 0, 0.1374], ["Ge", "4i", 0.0877, 0, 0.6291]], "relaxed_in": "r²SCAN", "starting_structure": "a calculated one from the Alexandria database"}, "values": {"plasma_frequency_eV": 4.14, "rms_fermi_velocity_1e5_m_per_s": 6.53, "resistivity_times_mean_free_path_1e-16_ohm_m2": 20.2, "lowest_plasma_frequency_eV": 3.7, "highest_plasma_frequency_eV": 4.38, "resistivity_times_mean_free_path_along_best_axis_1e-16_ohm_m2": 18.0, "resistivity_times_mean_free_path_along_worst_axis_1e-16_ohm_m2": 24.2}, "ground_state": {"method": "r²SCAN", "program": "dft", "energy_above_hull_meV_per_atom": 88, "magnetic_order": "none"}, "notes_on_the_results": {"notes": ["The plasma frequency is 4.38 eV at 11° from the normal to the bc plane, 4.31 along b and 3.70 at 11° from c, with a root mean square of 4.14. On their own k-mesh, these sums have 0.41 states per eV and atom at the Fermi level.", "The resistivity times λ is 18.0 × 10⁻¹⁶ Ω m² along b, 19.3 at 13° from the normal to the bc plane and 24.2 at 13° from c, with a harmonic mean of 20.2."]}, "run_times": {"this_property": ["r²SCAN single point with band energies, 7 runs (7 atoms, 288 k-points): from 9 s (bands at 113 k-points) to 34 s (bands at 2,341 k-points) on 16 vCPUs, summing to 1.8 min.", "BoltzTraP2, band interpolation and Boltzmann transport, 4 runs (7 atoms, 4 bands): from 5 s (113 irreducible k-points) to 29 s (2,341 irreducible k-points) on 4 vCPUs (AMD EPYC), summing to 47 s.", "Together these used 32 vCPU-minutes."]}}